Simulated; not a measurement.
{"fragment": "SiCl2I", "formula": "SiCl2I", "face": "NbSi₂(10-12)", "about": "Part of a network of reactions for the thermal atomic layer deposition of NbSi2 on itself. The slab was cut from the crystal at rev-vdW-DF2's lattice (a = 4.810, c = 6.607 Å), and is 7.6 Å thick, with its lowest 52% of atoms held and Si outermost. In rev-vdW-DF2 it had the lowest surface energy, by only 1 to 3%, of 24 endings of 6 low-index faces that aren't polar, each in its smallest cell, at chemical potentials midway between those of the film's equilibria with its two neighbouring solids. In rev-vdW-DF2's tests of this slab with Cl, CO and an adatom, a finer k-mesh than the energies' moved an energy of adsorption by up to 0.006 eV (0.5%), a wider cell (where the site was the same) by 0.01 eV (1.0%), and more held layers by 0.03 eV (2.5%), where the percentages are of those energies' mean size.", "method": "Plane-wave PAW DFT. rev-vdW-DF2 made the structures and vibrations, from starts that learned potentials proposed, and r²SCAN+rVV10, optB88-vdW and RPBE are single points on those structures. optB88-vdW is close kin to rev-vdW-DF2, so their agreement shows little, and RPBE has no dispersion, so it binds large fragments too weakly. A star marks what is adsorbed. Each fragment is alone in its cell on a clean face, where a film that grows is crowded and rough. Energies are electronic, with no zero-point energy unless they say so. The slab is Nb27Si60, with its lowest 45 atoms held, in a cell of 1.53 nm² by 25 Å, with a dipole correction. Its k-mesh is 2×2 shifted for structures and 3×3 shifted for energies, which are extrapolated from a Gaussian smearing of 0.2 eV. Each energy had a search for lower electronic states. rev-vdW-DF2's also tested for a magnet, and the other methods have spin only where it found one. Free molecules and solids were relaxed in rev-vdW-DF2 too, in cells and meshes of their own, and each method has one cutoff for them and the slab. Atoms count as bonded within 1.22 times the sum of their covalent radii plus 0.1 Å, and hollows of different stacking aren't told apart. Wavenumbers are with the slab held still, so by the reduced mass the stretch of a bond to one of its atoms is too low, by up to about half where that atom is much the lighter.", "search": "The learned potential PET-MAD relaxed 112 starts, which were made by docking it at random sites. It then tried 64 changes to the lowest. Another learned potential relaxed 144 more starts. DFT relaxed 5 of the proposed structures.", "known_errors": ["Against 9 binding energies of H, O and small molecules on Ru, Rh and Ir, derived from measurements, the mean absolute error was 0.33 eV (29% of the mean size) in rev-vdW-DF2, 0.49 (43%) in r²SCAN+rVV10, 0.33 (29%) in optB88-vdW and 0.29 (25%) in RPBE. In rev-vdW-DF2, all of them were too strong. RPBE's error is mostly that of NH₃ and two alkanes, which it binds too weakly or not at all. In rev-vdW-DF2, 7 differences between them of over 0.2 eV (0.61 on average) were 25% off, and 100% had the right sign. So rev-vdW-DF2 missed our pass mark (0.2 eV and 25%, with differences under 50% off and 85% right in sign). Trends between faces are barely tested. No measured case had a halogen, a precursor or a large ligand, or was on Mo or a compound.", "A random 75 early fragments were searched again, about three times as hard and from another seed. In rev-vdW-DF2 that found a state over 0.1 eV lower (3% of a mean formation energy) in 6 of them, by at most 0.8 eV. The larger ones among them had had about 50 to 65 starts on PET-MAD, where later ones have 112."], "first_starts_that_became_something_else_on_PET-MAD": {"SiCl2* + I*": 22, "SiCl* + Cl* + I*": 10, "SiClI* + Cl*": 9, "SiI* + 2 Cl*": 3}, "formation_energy_eV": {"reaction": "2 HCl(g) + SiH4(g) + HI(g) → SiCl2I* + 3.5 H2(g)", "rev-vdW-DF2": -3.52, "r²SCAN+rVV10": -3.51, "optB88-vdW": -3.56, "RPBE": -2.23, "range": "1.33 eV, 41% of their mean size (0.05 eV without RPBE)", "signs": "agree"}, "in_rev-vdW-DF2": {"bonded": "Si to 1 Nb; I to 1 Nb and 1 Si", "bonds_to_the_slab_Å": {"Si2–Nb(s)": [2.58], "I4–Si(s)": [3.06], "I4–Nb(s)": [3.11]}, "own_bonds_Å": {"Cl1–Si2": 2.1, "Si2–Cl3": 2.1, "Si2–I4": 2.72}, "bader_charge_e": -0.46, "bader_charges_e": {"Cl1": -0.73, "Si2": 1.35, "Cl3": -0.73, "I4": -0.36}, "work_function_eV": {"clean": 4.98, "with_it": 5.17}, "d_band_centre_of_the_bonded_atoms_when_clean_eV": 0.62, "largest_move_of_a_slab_atom_Å": 0.12, "wavenumbers_cm-1": "34 35 38 72 76 99 120 128 207 241 469 476", "poses_and_their_eV_above_it_on_the_structures_mesh": [["Si to 1 Nb; I to 1 Nb and 1 Si", 0.0], ["Si to 1 Nb; I to 1 Si", 0.15], ["Cl to 1 Nb; Si to 1 Nb; I to 1 Si", 0.19], ["Cl to 1 Nb; Si to 1 Nb", 0.21], ["Cl to 1 Nb; Si to 1 Si; I to 1 Nb", 0.65]], "structure_Å": "Cl1 0.00 0.00 3.08; Si2 -1.52 -0.73 1.81; Cl3 -2.44 -2.13 3.09; I4 -3.26 1.36 1.91; Nb(s) -1.23 -1.04 -0.73; Nb(s) -2.65 1.89 -1.09; Si(s) -5.13 0.77 -0.43"}, "run_times": ["a search for a fragment's poses with the learned potential PET-MAD (91 atoms): 565 s on 16 vCPUs (AMD EPYC).", "relaxations with a learned potential, and not DFT (91 atoms): 17 s on one shared H100.", "rev-vdW-DF2 relaxation of a slab, 6 runs (87 to 91 atoms): 33 to 136 s each on 16 vCPUs (AMD EPYC).", "rev-vdW-DF2 single point on a slab, with a search for lower electronic states, 3 runs (87 to 91 atoms): 16 to 175 s each on 16 vCPUs (AMD EPYC).", "r²SCAN+rVV10 single point on a slab, with a search for lower electronic states, 2 runs (87 to 91 atoms): 89 to 267 s each on 16 vCPUs (AMD EPYC).", "optB88-vdW single point on a slab, with a search for lower electronic states, 2 runs (87 to 91 atoms): 48 to 73 s each on 16 vCPUs (AMD EPYC).", "RPBE single point on a slab, with a search for lower electronic states, 2 runs (87 to 91 atoms): 24 to 40 s each on 16 vCPUs (AMD EPYC).", "rev-vdW-DF2 force constants of an adsorbate by finite differences in the DFT code (91 atoms): 553 s on 16 vCPUs (AMD EPYC)."]}